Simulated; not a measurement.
{"formula": "Ba2ZrSe4", "space_group": "P2_1/m", "property": "effective masses", "method": {"name": "r²SCAN+rVV10 without spin–orbit coupling or phonons, as the bare bands' conductivity masses, averaged over each edge's carriers at 300 K", "program": "The DFT code and BoltzTraP2 26.3.1", "known_error": "In our tests against HSE06 with spin–orbit coupling, r²SCAN's mean masses were 8% off for the electrons of 12 semiconductors and 13% off for the holes of nine, which were mostly too light."}, "notes": ["A carrier's mass is the harmonic mean over directions.", "The distance to the next band is the least at one k-point, among the states within 0.1 eV of the edge.", "Coordinates of k are in the reciprocal axes of the conventional cell.", "The remaining notes are on the crystal's structure and ground state.", "The gap in r²SCAN+rVV10 is typically 20 to 30% too narrow, by our tests."], "caution": "The crystal's structure or ground state is in some doubt; see the notes after the results.", "values": {"electron_mass_mₑ": 0.77, "electron_masses_by_direction_mₑ": {"at 2° from the normal to the ab plane": 0.56, "along b": 0.76, "at 2° from a": 1.3}, "electron_density_of_states_mass_mₑ": 0.77, "effective_density_of_conduction_states_at_300_K_per_cm3": 1.7e+19, "conduction_bottom_at": "zone-boundary point k = (0.5, 0, 0)", "distance_to_the_next_conduction_band_eV": 0.43, "hole_mass_mₑ": 1.2, "hole_masses_by_direction_mₑ": {"along b": 0.51, "at 2° from [10−1]": 2.9, "at 11° from [101]": 4.4}, "hole_density_of_states_mass_mₑ": 2.1, "effective_density_of_valence_states_at_300_K_per_cm3": 7.5e+19, "valence_top_at": "zone-boundary point k = (0.5, 0, 0)", "distance_to_the_next_valence_band_eV": 0.04}, "structure": {"cell": {"a": 7.429, "b": 7.198, "c": 9.171, "beta": 108.77}, "sites": [["Ba", "2e", 0.213, 0.25, 0.0503], ["Ba", "2e", 0.2724, 0.25, 0.5678], ["Zr", "2e", 0.7715, 0.25, 0.2004], ["Se", "2e", 0.572, 0.25, 0.376], ["Se", "2e", 0.5921, 0.25, 0.9168], ["Se", "4f", 0.0061, 0.5118, 0.2648]], "relaxed_in": "r²SCAN+rVV10", "starting_structure": "a calculated one from the Alexandria database"}, "ground_state": {"method": "r²SCAN+rVV10", "program": "dft", "energy_above_hull_meV_per_atom": 96, "magnetic_order": "none"}, "notes_on_the_results": {"notes": ["The remaining notes are on the crystal's structure and ground state.", "Another structure of this formula, one built by analogy with a form of Ba₂ZrS₄, in space group I4/mmm, lies 49 meV per atom below the crystal."]}, "run_times": {"this_property": ["r²SCAN+rVV10 single point with band energies, 5 runs (14 atoms, 24 k-points): from 10 s (bands at 39 k-points) to 34 s (bands at 320 k-points) on 16 vCPUs (AMD EPYC), summing to 2.1 min.", "BoltzTraP2, band interpolation and Boltzmann transport (14 atoms, 6 bands, 490 irreducible k-points): 10 s on 4 vCPUs (Intel Xeon).", "Together these used 34 vCPU-minutes."]}}